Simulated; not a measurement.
{"formula": "Y2HfAs3", "space_group": "P-3m1", "property": "Bader charges", "method": {"name": "r²SCAN, with Bader's analysis of the density", "program": "our DFT code", "known_error": "In our tests on over 100 crystals, our DFT code's and VASP's mean charges of an element differed by 0.01 e in the median, and by about 0.3 e at most, in perchlorates, where our DFT code's match a calculation with all the electrons."}, "notes": ["Sites are numbered by element in the order of the structure's list, and are given only where an element's atoms differ by 0.05 e or more.", "A Bader charge is not an oxidation state: in a salt it's usually smaller, and in an alloy it also counts how the atoms share the space.", "Our own script averages the atoms' charges, and gives any maximum of the density on a bond between two like atoms of a non-metal or metalloid to those atoms.", "Electrons between the atoms, as in an electride, count as an atom's unless the density has a maximum there.", "The values leave out spin–orbit coupling."], "structure": {"cell": {"a": 3.996, "c": 9.86}, "sites": [["Y", "2d", "1/3", "2/3", 0.3278], ["Hf", "1a", 0, 0, 0], ["As", "1b", 0, 0, 0.5], ["As", "2d", "1/3", "2/3", 0.8482]], "relaxed_in": "r²SCAN", "starting_structure": "a calculated one from the Open Quantum Materials Database"}, "values": {"mean_charges_e": {"Y": 1.78, "Hf": 1.8, "As": -1.79}, "charges_of_unlike_sites_e": {"As1": -1.85, "As2": -1.76}, "mean_basin_volumes_Å3": {"Y": 15.3, "Hf": 14.8, "As": 30.3}}, "ground_state": {"method": "r²SCAN", "program": "our DFT code", "energy_above_hull_meV_per_atom": 11, "magnetic_order": "none"}, "run_times": {"this_property": ["Our DFT code, r²SCAN single point with Bader charges (6 atoms, 735 k-points): 19 s on 4 vCPUs (AMD EPYC)."]}}